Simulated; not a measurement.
{"formula": "Y3ScO6", "space_group": "Ia-3", "property": "barrier to an ion's migration", "of": {"ion": "O", "charge": -2, "mechanism": "vacancy", "path": "the easiest"}, "method": {"name": "HSE06 in a supercell, on paths from nudged elastic bands in the learned potential PET-MAD", "program": "The DFT code, with UPET 0.3.1 and ASE 3.30 for the paths", "known_error": "In our tests on 21 barriers of charged defects in insulators, nearly all of them vacancies, HSE06 missed the measured one by 0.16 eV on average and was too low in 17, where r²SCAN missed by 0.13 eV."}, "notes": ["The barrier is the least energy, above the lowest form of one isolated vacancy, at which the hops that were found join into an endless path. The energy to make the vacancy, its binding to other defects, and zero-point motion are left out.", "The supercell has 80 atoms and repeats every 10.4 Å, with the crystal's lattice held. The vacancy is made by removing O²⁻, against a uniform background charge, so no polaron goes with it. The lattice is r²SCAN's, and HSE06's own could give another barrier. The potential has no notion of charge, so its own energies may be those of another charge.", "The potential's own values come from structures that the learned potential PET-MAD relaxed and DFT didn't. The potential was trained on r²SCAN, and has no notion of charge.", "HSE06 samples the supercell's whole zone with one special k-point.", "Fixed settings of the search for hops, unless a run says otherwise: BFGS relaxes the defect's forms to 0.015 eV/Å or for 150 steps, whichever comes first. A band starts with 5 to 9 images between its ends, and has springs of 1 eV/Å² and the improved tangent. FIRE moves it to 0.3 eV/Å or for 25 steps, and then, with its top image climbing and looser limits for the others, to 0.04 eV/Å or for 80 steps. A band that passes a resting place is split there. A top image that hasn't settled is then moved on its own, by BFGS. A hop is given up if its ends relax to other places, if over 0.12 eV/Å is left on its top image, or if an atom jumps over 2.2 Å between images. In a larger cell BFGS relaxes each form and saddle to 0.01 eV/Å or for 110 steps, with a saddle kept from moving along its band. Any band still running 120 minutes into the search is stopped, and so is any relaxation at 180 minutes.", "Fixed settings of DFT's correction of a hop: it takes up to 10 quasi-Newton steps, which start from the potential's force constants and move no atom over 0.2 Å. They end once the next is predicted to change the energy by under 0.02 eV, or 0.06 after the last that is allowed, and that change is added. A saddle whose first forces reach 0.15 eV/Å (rms) is also tested by a step off it, if any step is left. HSE06 takes its own such steps after the semilocal functional's, from that one's geometry and force constants wherever it has settled the cell.", "The remaining notes are on the crystal's structure and ground state.", "The gap in r²SCAN is typically 20 to 30% too narrow, by our tests."], "caution": "Some of these results are doubtful; see the notes after them.", "values": {"barrier_eV": 1.0, "path_crosses_the_crystal": "in all three directions", "hops_calculated_in_DFT": [{"between": "two O sites", "length_Å": 2.81, "saddle_above_the_lowest_form_eV": 1.0}, {"between": "two O sites", "length_Å": 3.06, "saddle_above_the_lowest_form_eV": 1.08}], "neighbours_of_the_moving_ion": {"at_the_limiting_saddle": "1 Sc at 1.97 Å and 1 Y at 2.12 Å", "nearest_other_atom_there": "O at 2.75 Å", "nearest_Sc_there_had_they_not_moved": "1.68 Å", "nearest_Sc_when_it_is_on_its_lattice_site": "1 at 2.17 Å"}, "by_the_learned_potential_alone": {"barrier_without_size_correction_eV": 1.14, "energies_along_the_limiting_hop_without_size_correction_eV": [0.0, 0.38, 0.95, 1.14, 0.8, 0.28, 0.02], "limiting_hop_bows_by_Å": 0.1}}, "structure": {"cell": {"a": 10.421}, "sites": [["Y", "24d", 0.2856, 0, 0.25], ["Sc", "8a", 0, 0, 0], ["O", "48e", 0.0921, 0.1357, 0.6277]], "relaxed_in": "r²SCAN", "starting_structure": "an ordered model of a disordered alloy, made by putting other elements into a structure from the Materials Project or the Crystallography Open Database and relaxing it with the learned potential PET-OMat"}, "ground_state": {"method": "r²SCAN", "program": "dft", "energy_above_hull_meV_per_atom": 29, "magnetic_order": "none"}, "notes_on_the_results": {"notes": ["The path also needs 1 other kind of hop, with a lower saddle, which this calculation left to the potential.", "The barrier isn't corrected for the strain between the defect and its periodic copies, which is often worth 0.1 eV. The potential's correction, from a cell of 320 atoms (18.1 Å), wasn't applied, since its energies, on structures that it relaxed and DFT didn't, shift there against each other by up to 0.14 eV, which for an anion's vacancy may come from a change of its charge in the potential, and not from strain. By a sum over point charges, the charge's interaction with its copies makes the barrier too high by about 0.5 eV divided by the static permittivity, which wasn't calculated.", "For comparison, r²SCAN by the DFT code puts the limiting saddle 1.02 eV above the same form of the vacancy, in the same supercell, where HSE06 has 1.00.", "On the vacancy and the saddle as r²SCAN had relaxed them, HSE06 found forces of 0.05 and 0.07 eV/Å (rms), so small that the gain from relaxing was only estimated.", "In the supercell the potential has 1.15 eV for the saddle that limits its own easiest path, and on the same structures, with no atom moved, a second potential, PET-OMat, has 1.17 eV.", "The search follows a limited number of forms and hops, and can miss a lower path. Of 8 candidate hops, 6 were followed to a saddle.", "The remaining notes are on the crystal's structure and ground state.", "The crystal lies 29 meV per atom above another structure of this formula, one built by analogy with a form of Ho₃ScO₆, in space group R-3."]}, "run_times": {"this_property": ["HSE06 single point, 4 runs: from 18 s (40 atoms, 2×2×2 k-mesh) to 58 s (79 atoms, 1 k-point, charged cell) on 16 vCPUs (AMD EPYC), summing to 3.0 min.", "r²SCAN single point, 7 runs: from 12 s (40 atoms, 2×2×2 k-mesh) to 28 s (79 atoms, 1 k-point, charged cell) on 4 vCPUs (AMD EPYC), summing to 2.7 min.", "The learned potential PET-MAD, relaxations and nudged elastic bands for a vacancy's hops (79 atoms, at least 6 paths, minima and saddles relaxed again with 319 atoms): 5.1 min on 16 vCPUs (AMD EPYC).", "The learned potential PET-MAD, finite-difference Hessian to precondition DFT's steps, 3 runs (79 atoms): 94 s to 2.1 min each on 4 vCPUs (AMD EPYC), summing to 5.5 min.", "Together these used 2.7 vCPU-hours."]}}